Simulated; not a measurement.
{"material": "amorphous Al₀.₉Hf₀.₁O₁.₁₃N₀.₂₈ on Si", "family": "amorphous insulators on silicon, germanium and other cubic channels", "design": {"channel": "Si", "host": "Al", "guest": "Hf", "share": 0.1, "nitrogen": 0.2}, "what": "one cell of amorphous Al₀.₉Hf₀.₁O₁.₁₃N₀.₂₈", "formula": "Al46Hf5N14O58", "method": "Quenched from the melt with the learned potential PET-MAD, which also gave the vibrations, and relaxed with its cell in r²SCAN (our DFT code). The gap with vibrations is from one snapshot, so its difference from the gap at rest is noisy. A gap is at Γ. It passes over one filled level for every 20 anions, and up to as many empty ones that are spread over fewer than ten atoms. Our DFT code is version 0.2.0, and VASP is version 6.6.1, in our patched build r10. PET-MAD gives forces in two ways, as the gradient of its energy and by a quicker direct prediction, which needn't agree with it. This cell was quenched with the gradient, and the glasses in the method's own check against measurements with the direct forces. The optical permittivity is from r²SCAN in VASP.", "check_against_measurements": {"summary": "This method failed its check, against internal photoemission from one group on 12 channels and photoemission from seven groups on silicon. Between channels, a change in the insulator's conduction edge over the channel's valence edge was 0.68 eV off (root mean square), where 0.5 was allowed and predicting no change gives 0.70. A change of insulator was 0.69 eV off for electrons, against 0.64, and 0.87 for holes, against 0.92. Without silica, both were about twice as far off as predicting no change. Against internal photoemission, the conduction edges of insulators other than silica lay 0.5 eV too low on silicon, on average, and 0.5 eV too high on germanium. Barriers for holes were 0.7 eV too high on average, and Al₂O₃'s and HfO₂'s on silicon 0.9 to 2.3 eV too high. Nine of the alloy channels weren't compared, SiGe among them. The channel's gap, which the barrier for electrons subtracts, is unchecked, as are the density, the permittivity and the bonds.", "properties": {}}, "caveats": ["By our own rule, a cell is partly crystallised if its cations' strongest Bragg peak is over half a perfect crystal's. Glassy ones have 0.15 to 0.4 of it, and some lie between.", "The hybrid's gaps of these glasses can miss those of real films by about 2 eV either way. Silica's is 9.9 eV against a measured 8.9 (Afanas'ev and Stesmans, 2000)."], "quench_ps": 13.8, "partly_crystallised": false, "density_g_cm3": 3.946, "optical_permittivity_zz": 3.279, "gap_ev": {"r2scan": 3.839, "hse06": 4.761, "dielectric_dependent_pbe0": 5.991, "dielectric_dependent_pbe0_with_vibrations": 5.843}, "cations": {"Al": {"anions_around": 4.435, "median_bond_angstrom": 1.834}, "Hf": {"anions_around": 6.2, "median_bond_angstrom": 2.154}}, "largest_force_left_ev_angstrom": 0.023, "structure_from_learned_potential": {"lattice_angstrom": [[11.105, 0.0, 0.0], [0.0, 11.105, 0.0], [0.0, 0.0, 11.105]], "sites_fractional": [["Al", 0.2006, 0.2697, 0.7587], ["O", 0.7277, 0.1869, 0.525], ["O", 0.6371, 0.5309, 0.211], ["O", 0.8776, 0.4035, 0.2225], ["Al", 0.0277, 0.0434, 0.8807], ["Al", 0.8465, 0.7581, 0.0846], ["O", 0.8891, 0.5638, 0.8066], ["Al", 0.9641, 0.107, 0.6054], ["Al", 0.6621, 0.2394, 0.6609], ["Al", 0.9362, 0.0031, 0.3471], ["Al", 0.2114, 0.9703, 0.2266], ["O", 0.6174, 0.3853, 0.623], ["O", 0.4997, 0.7821, 0.6203], ["O", 0.726, 0.2014, 0.0818], ["O", 0.3268, 0.1718, 0.7469], ["Al", 0.4437, 0.7974, 0.0758], ["Al", 0.6641, 0.8625, 0.8982], ["O", 0.8302, 0.6853, 0.2367], ["Al", 0.3188, 0.7554, 0.3407], ["Al", 0.2475, 0.5167, 0.6873], ["N", 0.6143, 0.5801, 0.7564], ["Al", 0.7409, 0.5836, 0.8751], ["O", 0.9511, 0.0539, 0.0206], ["O", 0.4945, 0.3905, 0.1139], ["O", 0.3747, 0.0416, 0.9294], ["O", 0.5628, 0.6859, 0.067], ["O", 0.4321, 0.2365, 0.2806], ["Hf", 0.004, 0.5298, 0.9504], ["O", 0.3989, 0.5265, 0.9717], ["O", 0.7526, 0.7743, 0.5228], ["Hf", 0.3361, 0.3055, 0.4551], ["O", 0.5791, 0.6062, 0.4973], ["O", 0.8629, 0.5828, 0.0478], ["Al", 0.0678, 0.3561, 0.5407], ["O", 0.573, 0.0508, 0.303], ["O", 0.9072, 0.0882, 0.7813], ["O", 0.4462, 0.4385, 0.3722], ["N", 0.0969, 0.5214, 0.6015], ["O", 0.2054, 0.4189, 0.812], ["Al", 0.4041, 0.3601, 0.9833], ["Al", 0.1325, 0.8004, 0.9778], ["N", 0.6308, 0.785, 0.3265], ["N", 0.509, 0.8409, 0.8487], ["Al", 0.3288, 0.7765, 0.5851], ["Al", 0.2972, 0.636, 0.9086], ["Al", 0.7368, 0.0746, 0.8051], ["Hf", 0.8323, 0.2595, 0.3455], ["Al", 0.6688, 0.2869, 0.9626], ["Al", 0.4439, 0.0103, 0.4062], ["Al", 0.2664, 0.0774, 0.6266], ["O", 0.1053, 0.0266, 0.6339], ["O", 0.2832, 0.2663, 0.0199], ["O", 0.6721, 0.4594, 0.9682], ["N", 0.1895, 0.3918, 0.4012], ["O", 0.7201, 0.0042, 0.945], ["Al", 0.1653, 0.5635, 0.4483], ["O", 0.7739, 0.9617, 0.364], ["O", 0.1958, 0.8171, 0.2599], ["Al", 0.55, 0.5265, 0.0513], ["Al", 0.5928, 0.7756, 0.488], ["O", 0.8803, 0.1119, 0.2268], ["N", 0.1158, 0.9067, 0.8534], ["O", 0.9436, 0.1276, 0.4471], ["O", 0.9557, 0.767, 0.6795], ["Al", 0.3485, 0.8973, 0.859], ["Al", 0.6498, 0.9227, 0.2396], ["O", 0.4141, 0.7171, 0.2219], ["Al", 0.7989, 0.5328, 0.1906], ["Al", 0.9528, 0.598, 0.6553], ["N", 0.0765, 0.5962, 0.3112], ["O", 0.5794, 0.9614, 0.5227], ["O", 0.3515, 0.9421, 0.6914], ["O", 0.532, 0.9277, 0.1163], ["Al", 0.1142, 0.3088, 0.0056], ["O", 0.8313, 0.5493, 0.5723], ["Al", 0.0325, 0.1057, 0.1505], ["O", 0.9613, 0.3603, 0.4203], ["Al", 0.4988, 0.6985, 0.7588], ["Al", 0.8232, 0.8432, 0.6447], ["N", 0.1194, 0.1827, 0.8803], ["Al", 0.8014, 0.0614, 0.0775], ["Hf", 0.064, 0.4208, 0.2619], ["O", 0.9721, 0.2688, 0.6549], ["O", 0.4692, 0.3384, 0.8344], ["Al", 0.463, 0.1621, 0.8353], ["O", 0.0738, 0.2544, 0.1509], ["Al", 0.5681, 0.6733, 0.2333], ["Al", 0.0484, 0.7458, 0.2587], ["O", 0.6707, 0.3146, 0.324], ["Al", 0.0902, 0.8671, 0.6931], ["N", 0.3036, 0.7903, 0.9877], ["Al", 0.7224, 0.0327, 0.4972], ["O", 0.1335, 0.6494, 0.9112], ["O", 0.5194, 0.2038, 0.9873], ["O", 0.7785, 0.9029, 0.1386], ["O", 0.0133, 0.7787, 0.0934], ["Al", 0.911, 0.2625, 0.8032], ["O", 0.1899, 0.2541, 0.5959], ["O", 0.0808, 0.0288, 0.2831], ["Al", 0.5301, 0.9418, 0.6871], ["O", 0.3539, 0.0178, 0.2591], ["O", 0.382, 0.8652, 0.4395], ["O", 0.1783, 0.0326, 0.0841], ["N", 0.5794, 0.1008, 0.7313], ["Al", 0.6826, 0.5346, 0.6017], ["O", 0.956, 0.8389, 0.3532], ["O", 0.1145, 0.4586, 0.0756], ["N", 0.7453, 0.2503, 0.8138], ["Al", 0.4991, 0.4418, 0.7196], ["O", 0.7128, 0.8972, 0.7447], ["O", 0.851, 0.9862, 0.5876], ["Al", 0.2432, 0.1177, 0.9675], ["O", 0.7591, 0.7416, 0.9409], ["Hf", 0.4779, 0.112, 0.1582], ["O", 0.1767, 0.7956, 0.5915], ["Al", 0.5361, 0.3652, 0.2673], ["O", 0.3568, 0.1144, 0.4954], ["Al", 0.8009, 0.7885, 0.3653], ["Al", 0.433, 0.5418, 0.4871], ["N", 0.339, 0.6495, 0.7474], ["O", 0.9717, 0.3546, 0.92], ["N", 0.3114, 0.647, 0.4631], ["N", 0.3755, 0.4361, 0.6042]]}, "structure_after_r2scan": {"lattice_angstrom": [[11.122, -0.046, 0.157], [-0.046, 11.081, -0.12], [0.157, -0.12, 11.129]], "sites_fractional": [["Al", 0.19, 0.268, 0.7537], ["O", 0.727, 0.1894, 0.5352], ["O", 0.6366, 0.5348, 0.2052], ["O", 0.8733, 0.4055, 0.2267], ["Al", 0.0199, 0.0432, 0.8846], ["Al", 0.8506, 0.7609, 0.0858], ["O", 0.9032, 0.5674, 0.8049], ["Al", 0.9707, 0.1015, 0.6075], ["Al", 0.6594, 0.246, 0.6748], ["Al", 0.9339, 0.0071, 0.3504], ["Al", 0.2049, 0.9748, 0.2147], ["O", 0.606, 0.393, 0.6483], ["O", 0.4843, 0.7706, 0.6121], ["O", 0.6853, 0.1819, 0.1025], ["O", 0.3222, 0.1781, 0.7375], ["Al", 0.4454, 0.802, 0.076], ["Al", 0.6696, 0.8583, 0.8924], ["O", 0.8343, 0.6865, 0.2355], ["Al", 0.3108, 0.7592, 0.333], ["Al", 0.2411, 0.5199, 0.6872], ["N", 0.651, 0.6204, 0.7542], ["Al", 0.7545, 0.5931, 0.8753], ["O", 0.938, 0.0648, 0.0222], ["O", 0.5249, 0.3746, 0.1024], ["O", 0.3658, 0.0429, 0.916], ["O", 0.5629, 0.6882, 0.0628], ["O", 0.4422, 0.2397, 0.2739], ["Hf", 0.0115, 0.5274, 0.9439], ["O", 0.3947, 0.5178, 0.0065], ["O", 0.7641, 0.7627, 0.52], ["Hf", 0.3321, 0.3102, 0.4424], ["O", 0.582, 0.5981, 0.5044], ["O", 0.8674, 0.5815, 0.0442], ["Al", 0.0665, 0.354, 0.5384], ["O", 0.5649, 0.0468, 0.3131], ["O", 0.908, 0.0888, 0.7805], ["O", 0.4414, 0.4498, 0.3575], ["N", 0.0987, 0.5207, 0.5961], ["O", 0.1864, 0.4189, 0.8051], ["Al", 0.4056, 0.3532, 0.9921], ["Al", 0.1365, 0.7982, 0.9744], ["N", 0.6306, 0.7816, 0.3322], ["N", 0.5138, 0.8477, 0.8332], ["Al", 0.3326, 0.7953, 0.5684], ["Al", 0.3097, 0.6226, 0.9215], ["Al", 0.7355, 0.0706, 0.8079], ["Hf", 0.8277, 0.263, 0.3607], ["Al", 0.6568, 0.2885, 0.9739], ["Al", 0.4188, 0.0225, 0.38], ["Al", 0.2668, 0.0819, 0.619], ["O", 0.1123, 0.0112, 0.6272], ["O", 0.2773, 0.2667, 0.0208], ["O", 0.6764, 0.465, 0.9579], ["N", 0.1859, 0.3911, 0.3928], ["O", 0.7146, 0.0036, 0.9491], ["Al", 0.1677, 0.5606, 0.4426], ["O", 0.7723, 0.964, 0.3691], ["O", 0.193, 0.8223, 0.253], ["Al", 0.5559, 0.5263, 0.0488], ["Al", 0.6038, 0.7679, 0.4969], ["O", 0.8724, 0.1194, 0.2325], ["N", 0.0993, 0.9031, 0.8592], ["O", 0.9461, 0.1314, 0.4524], ["O", 0.9656, 0.7624, 0.6632], ["Al", 0.3537, 0.8961, 0.8522], ["Al", 0.6489, 0.9232, 0.2526], ["O", 0.4146, 0.726, 0.2191], ["Al", 0.8012, 0.5344, 0.187], ["Al", 0.954, 0.5922, 0.6492], ["N", 0.0801, 0.5994, 0.3102], ["O", 0.5998, 0.9396, 0.5395], ["O", 0.3564, 0.9502, 0.6798], ["O", 0.5362, 0.9299, 0.1189], ["Al", 0.1103, 0.3085, 0.0046], ["O", 0.8341, 0.5297, 0.5749], ["Al", 0.0221, 0.1093, 0.1509], ["O", 0.9612, 0.3627, 0.4213], ["Al", 0.5093, 0.6963, 0.7536], ["Al", 0.8307, 0.8386, 0.6409], ["N", 0.117, 0.1803, 0.8795], ["Al", 0.79, 0.0569, 0.0836], ["Hf", 0.0597, 0.4221, 0.2592], ["O", 0.9734, 0.2673, 0.6593], ["O", 0.4534, 0.3396, 0.8363], ["Al", 0.4538, 0.1648, 0.8271], ["O", 0.069, 0.2562, 0.1495], ["Al", 0.5664, 0.6777, 0.2298], ["Al", 0.0474, 0.746, 0.2549], ["O", 0.67, 0.3272, 0.3395], ["Al", 0.0961, 0.8568, 0.702], ["N", 0.311, 0.7903, 0.9807], ["Al", 0.726, 0.0318, 0.5089], ["O", 0.148, 0.6446, 0.9113], ["O", 0.5099, 0.1994, 0.9771], ["O", 0.7781, 0.9035, 0.1466], ["O", 0.0165, 0.7784, 0.0929], ["Al", 0.9071, 0.2608, 0.8069], ["O", 0.1838, 0.2486, 0.589], ["O", 0.0756, 0.0341, 0.2787], ["Al", 0.5275, 0.946, 0.6851], ["O", 0.3478, 0.0282, 0.2371], ["O", 0.3589, 0.8826, 0.4312], ["O", 0.1646, 0.0304, 0.0755], ["N", 0.5795, 0.1023, 0.732], ["Al", 0.6847, 0.5354, 0.6125], ["O", 0.957, 0.8429, 0.3513], ["O", 0.1126, 0.4595, 0.0736], ["N", 0.7423, 0.2469, 0.8274], ["Al", 0.464, 0.4433, 0.7198], ["O", 0.735, 0.9022, 0.7517], ["O", 0.8592, 0.9818, 0.583], ["Al", 0.238, 0.1176, 0.9667], ["O", 0.7684, 0.7482, 0.9475], ["Hf", 0.5007, 0.1181, 0.1485], ["O", 0.2136, 0.7637, 0.664], ["Al", 0.5451, 0.3714, 0.2658], ["O", 0.3523, 0.1219, 0.4855], ["Al", 0.8032, 0.7892, 0.364], ["Al", 0.4317, 0.5469, 0.4821], ["N", 0.3786, 0.5906, 0.7709], ["O", 0.9677, 0.3519, 0.924], ["N", 0.3092, 0.6558, 0.4575], ["N", 0.3637, 0.4341, 0.5879]]}, "run_times": ["r²SCAN and HSE06 on the channel's crystal in our DFT code (8 atoms): 26 s on 16 vCPUs (Intel Xeon).", "melt and quench of the insulator on the channel with PET-MAD, 10 runs (240 atoms): 1,121 to 1,527 s each on 16 vCPUs (AMD EPYC).", "r²SCAN relaxation of the stack in our DFT code, 10 runs (240 atoms): 83 to 247 s each on 16 vCPUs (AMD EPYC, Intel Xeon).", "melt, quench and vibrations of the glass with PET-MAD, on its energy's gradient, 6 runs (123 atoms): 5,003 to 5,101 s each on 4 vCPUs (AMD EPYC).", "r²SCAN relaxation of the glass in our DFT code, 6 runs (123 atoms): 143 to 293 s each on 16 vCPUs (AMD EPYC).", "levels of the glass in our DFT code, once with HSE06 and twice with dielectric-dependent PBE0, 6 runs (123 atoms): 198 to 424 s each on 16 vCPUs (AMD EPYC, Intel Xeon)."]}